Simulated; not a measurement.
{"formula": "Ti2Mn2RhIrGa2", "space_group": "P-4m2", "property": "Bader charges", "method": {"name": "r²SCAN, with Bader's analysis of the density", "program": "our DFT code", "known_error": "In our tests on over 100 crystals, our DFT code's and VASP's mean charges of an element differed by 0.01 e in the median, and by about 0.3 e at most, in perchlorates, where our DFT code's match a calculation with all the electrons."}, "notes": ["A Bader charge is not an oxidation state: in a salt it's usually smaller, and in an alloy it also counts how the atoms share the space.", "Our own script averages the atoms' charges, and gives any maximum of the density on a bond between two like atoms of a non-metal or metalloid to those atoms.", "The values leave out spin–orbit coupling.", "The remaining notes are on the crystal's structure and ground state.", "r²SCAN can choose the wrong magnetic order, or give one to a crystal that really has none."], "caution": "The crystal's structure or ground state is in some doubt; see the notes after the results.", "values": {"mean_charges_e": {"Ti": 1.35, "Mn": 0.33, "Rh": -1.43, "Ir": -1.86, "Ga": -0.04}, "mean_basin_volumes_Å3": {"Ti": 9.8, "Mn": 12.5, "Rh": 20.0, "Ir": 22.5, "Ga": 13.9}}, "structure": {"cell": {"a": 4.432, "c": 5.847}, "sites": [["Ti", "2g", 0, 0.5, 0.2503], ["Mn", "1a", 0, 0, 0], ["Mn", "1c", 0.5, 0.5, 0.5], ["Rh", "1b", 0.5, 0.5, 0], ["Ir", "1d", 0, 0, 0.5], ["Ga", "2g", 0, 0.5, 0.7524]], "relaxed_in": "r²SCAN", "starting_structure": "a calculated one from the Open Quantum Materials Database"}, "ground_state": {"method": "r²SCAN", "program": "our DFT code", "energy_above_hull_meV_per_atom": 44, "magnetic_order": "antiferromagnetic"}, "notes_on_the_results": {"notes": ["The remaining notes are on the crystal's structure and ground state.", "Calculated moments can open a gap as narrow as this crystal's in one that is really a metal, as r²SCAN's do in TaSe₂, though a real gap may also be wider."]}, "run_times": {"this_property": ["Our DFT code, r²SCAN single point with Bader charges (16 atoms, 400 k-points, spin-polarised): 42 s on 16 vCPUs (AMD EPYC)."]}}